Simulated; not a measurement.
{"formula": "LaNiRh", "space_group": "Imma", "property": "orbital make-up of the electronic states", "method": {"name": "r²SCAN, with Löwdin's projections of the states", "program": "our DFT code", "known_error": "In our tests on 61 crystals, our DFT code and VASP agreed within 0.05 eV on a centre and 1 point on a share nine times in ten, but another choice of orbitals often changes a share by 10 to 60% of itself, and typically moves a centre by 0.1 eV, or by 0.3 for an early metal's d and 0.7 for a metal's p."}, "notes": ["Our DFT code projects the states on free atoms' orbitals, made orthogonal by Löwdin's method, and our own script averages over energy, so counts and shares are approximate.", "A shell's centre is the mean energy of the middle 80% of its filled states, over all its element's atoms, and its marks are the means around their 10% and 90% points. Its count includes its share of the bonds, so a formally empty shell has one too.", "Energies are from the Fermi level, and states are counted down to −12 eV, or −17 for La 5d. A shell may have gaps between its marks, so its centre is a mean and needn't be a level. Weight in a distant band can pull a mark far out, and the centre too.", "Densities of states are of both spins, and are converged to about 5%, except beside narrow peaks and in dips. Those at the Fermi level are averaged over about 0.1 eV, so beside a steep edge they take in its tail.", "The rest of the states lies in shells that aren't named, such as most elements' outer s, or in no orbital, as between the atoms. Most metals' empty p shells aren't projected on, so their neighbours' counts and shares take in part of that weight.", "The d shell of La is wide enough to take in part of the neighbours' states, so its weight in the filled states and at the Fermi level can be too high.", "The f shell of La is empty in the free atom, so its count is mixed in from other states, and its weight in the filled states and at the Fermi level depends much on the projection."], "values": {"filled_shells": {"La 5d": {"electrons_per_atom": 2.4, "centre_eV": -2.8, "lower_mark_eV": -4.7, "upper_mark_eV": -0.8}, "La 4f": {"electrons_per_atom": 0.3, "centre_eV": -1.96, "lower_mark_eV": -3.6, "upper_mark_eV": -0.6}, "Ni 3d": {"electrons_per_atom": 8.8, "centre_eV": -1.72, "lower_mark_eV": -3.1, "upper_mark_eV": -0.7}, "Rh 4d": {"electrons_per_atom": 8.3, "centre_eV": -2.55, "lower_mark_eV": -4.0, "upper_mark_eV": -0.9}}, "states_at_the_fermi_level_per_eV_per_atom": 0.65, "mean_states_per_eV_per_atom_in_ranges_from_the_fermi_level": {"−1.5 to 0 eV": 1.51, "−0.3 to 0 eV": 0.65, "0 to 0.3 eV": 0.63, "0 to 1.5 eV": 0.77}, "shares_at_the_fermi_level_percent": {"Ni 3d": 36, "Rh 4d": 25, "La 5d": 22, "La 4f": 3, "the rest": 14}, "states_at_the_fermi_level_per_eV_per_atom_of_its_element": {"La 5d": 0.44, "La 4f": 0.056, "Ni 3d": 0.7, "Rh 4d": 0.48}}, "structure": {"cell": {"a": 5.094, "b": 5.519, "c": 7.428}, "sites": [["La", "4e", 0, 0.25, 0.6188], ["Ni", "4c", 0.25, 0.25, 0.25], ["Rh", "4a", 0, 0, 0]], "relaxed_in": "r²SCAN", "starting_structure": "a calculated one from the Alexandria database"}, "ground_state": {"method": "r²SCAN", "program": "our DFT code", "energy_above_hull_meV_per_atom": 26, "magnetic_order": "none"}, "notes_on_the_results": {"notes": ["Within 1.5 eV of the Fermi level the density of states, per eV and atom and averaged over about 0.1 eV, is highest (3.05) at −1.20 eV. It stays above half of that from −2.23 to −0.73 eV, which reaches beyond those 1.5 eV. Within 1.5 eV of the Fermi level it is lowest (0.48) at +0.75 eV."]}, "run_times": {"this_property": ["Our DFT code, r²SCAN single point with density of states (6 atoms, 9×9×9 k-mesh, 16×16×16 k-mesh for the density of states): 24 s on 16 vCPUs (AMD EPYC)."]}}